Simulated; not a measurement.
{"formula": "K2Hg(CN)4", "space_group": "Fd-3m", "property": "the elastic constants, and the bulk, shear and Young's moduli", "method": {"name": "small strains, starting from the crystal as relaxed in vdW-DF2", "program": "VASP 6.6.1", "run_in": "vdW-DF2", "as_run": ["VASP strained the relaxed crystal, in vdW-DF2."], "in_general": "The cell is strained slightly along each independent direction, its atoms are relaxed, and the elastic constants are read from the stresses, in the ground state's own method and magnetic order. The moduli are Hill's means for a dense polycrystal at 0 K. They say how a perfect crystal gives at first, and nothing of when it yields or breaks. Our DFT code, VASP or ABINIT gives the forces and stresses, and our own scripts fit the constants to them. Outside our DFT code they also relax the atoms, and they correct VASP's stress for its cutoff."}, "notes": ["VASP strained the relaxed crystal, in vdW-DF2."], "structure": {"origin_choice": 2, "cell": {"a": 12.999}, "sites": [["K", "16c", 0, 0, 0], ["Hg", "8b", 0.375, 0.375, 0.375], ["C", "32e", 0.2745, 0.2745, 0.2745], ["N", "32e", 0.2226, 0.2226, 0.2226]], "relaxed_in": "vdW-DF2", "starting_structure": "a calculated one from the Materials Project"}, "values": {"bulk_modulus_in_GPa": 17, "shear_modulus_in_GPa": 2, "Young's_modulus_in_GPa": 6}, "notes_on_the_results": {"notes": ["Elastic constants in GPa (atoms relaxed under strains of about 1%): C₁₁ = 21.5, C₁₂ = 15.3, C₄₄ = 1.6.", "A polycrystal, by Hill's mean: bulk modulus 17.4 GPa, shear modulus 2.1 GPa, Young's modulus 6.0 GPa, Poisson's ratio 0.44."]}, "run_times": {"this_calculation": ["The learned potential PET-OMat, finite-difference Hessian to precondition DFT's relaxation, 3 runs (22 atoms): 9 to 12 s each on 4 vCPUs (Intel Xeon), summing to 31 s.", "VASP, vdW-DF2 relaxation in a fixed cell for the elastic constants, 3 runs (22 atoms, 4×4×4 k-mesh): from 3.0 min (2 steps) to 28 min (8 steps) on 32 vCPUs, summing to 46 min.", "Together these used 24 vCPU-hours."]}}